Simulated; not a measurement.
{"formula": "BaYAg10", "space_group": "Pmmm", "property": "relaxed structure and formation energy", "method": {"name": "r²SCAN", "program": "dft", "known_error": "On alloys and other crystals with few anions or none in our tests, it missed measured formation enthalpies by 0.05 eV per atom and volumes by 1.5% on average. Its competing phases and elements may have used any of our builds. Put on one zero, their energies agreed within 0.13 meV per atom in nine of ten, but about one magnetic run in fifty ended in another state."}, "notes": ["A learned potential took the relaxation's first steps, and DFT finished it. No distortion of lower symmetry was looked for, except any that an order of spins or orbitals brings, so the crystal may be unstable against one.", "The hull is built from a list of measured and predicted phases of these elements, in the same method. Most of those were relaxed by a learned potential and then loosely by DFT, which in a few left the potential's cell as it was.", "In our tests the cohesive energies of 22 transition metals missed by 0.4 eV per atom on average, and a compound carries its elements' errors in proportion.", "The states at the Fermi level are averaged over about 0.1 eV.", "A label such as Ag1 counts that element's sites, in the structure's order.", "The formation energy is relative to bcc Ba, hcp Y (ferromagnetic in r²SCAN, unlike the real metal; the moments lower that metal by about 40 meV per Y atom) and fcc Ag.", "Our list of phases has no other structure of this formula, so none was compared."], "values": {"formation_energy_eV_per_atom": -0.129, "energy_above_hull_meV_per_atom": 46, "cohesive_energy_eV_per_atom": 3.03, "band_gap_eV": 0.0, "states_at_fermi_level_per_eV_per_atom": 0.47, "unenhanced_sommerfeld_coefficient_mJ_per_K2_per_mol_of_atoms": 1.1, "density_g_per_cm3": 8.41, "volume_Å3_per_atom": 21.47, "magnetic_order": "none", "dimensions_of_bonding": 3, "is_polar": false, "nearest_neighbours_Å": {"Ag–Ag": 2.76, "Y–Ag": 3.12, "Ba–Ag": 3.36}, "neighbours": {"Ba": "18 Ag at 3.36 to 3.75 Å", "Y": "18 Ag at 3.12 to 3.65 Å", "Ag1": "8 Ag (4 at 2.77 and 4 at 2.78 Å) and 4 Y at 3.65 Å [distorted icosahedron]", "Ag2": "8 Ag (4 at 2.91 and 4 at 2.93 Å) and 4 Ba at 3.65 Å [distorted icosahedron]", "Ag3": "9 Ag at 2.78 to 3.24 Å, 2 Y at 3.22 Å and 1 Ba at 3.38 Å", "Ag4": "9 Ag at 2.80 to 3.60 Å, 1 Y at 3.12 Å and 2 Ba at 3.36 Å", "Ag5": "8 Ag at 2.76 to 2.91 Å, 2 Y at 3.58 Å and 2 Ba at 3.75 Å [icosahedron]"}, "lowest_mixture_of_other_formulas": [{"formula": "BaAg5", "space_group": "P6/mmm", "share_of_atoms": 0.415, "formation_energy_eV_per_atom": -0.164, "structure_is_from": "the Materials Project"}, {"formula": "Y14Ag51", "space_group": "P-6", "share_of_atoms": 0.387, "formation_energy_eV_per_atom": -0.239, "structure_is_from": "the Materials Project"}, {"formula": "BaAg13", "space_group": "Fm-3c", "share_of_atoms": 0.198, "formation_energy_eV_per_atom": -0.075, "structure_is_by_analogy": true}], "energy_above_that_mixture_meV_per_atom": 46}, "structure": {"cell": {"a": 4.624, "b": 5.662, "c": 9.843}, "sites": [["Ba", "1a", 0, 0, 0], ["Y", "1g", 0, 0.5, 0.5], ["Ag", "1d", 0.5, 0, 0.5], ["Ag", "1f", 0.5, 0.5, 0], ["Ag", "2q", 0, 0, 0.3439], ["Ag", "2r", 0, 0.5, 0.183], ["Ag", "4v", 0.5, 0.2559, 0.2607]], "relaxed_in": "r²SCAN", "before_relaxation": {"source": "a calculated one from the Alexandria database", "space_group": "Pmmm", "cell": {"a": 4.703, "b": 5.713, "c": 9.917}, "sites": [["Ba", "1a", 0, 0, 0], ["Y", "1g", 0, 0.5, 0.5], ["Ag", "1d", 0.5, 0, 0.5], ["Ag", "1f", 0.5, 0.5, 0], ["Ag", "2q", 0, 0, 0.3449], ["Ag", "2r", 0, 0.5, 0.184], ["Ag", "4v", 0.5, 0.2556, 0.2603]]}}, "notes_on_the_results": {"notes": ["No lower state came from starting with parallel spins."]}, "run_times": {"relaxation_and_ground_state": ["The learned potential PET-MAD, first guess at the structure, which DFT may not use (12 atoms): 14 s on 4 vCPUs (AMD EPYC).", "r²SCAN single point, 5 runs (12 atoms): from 19 s (120 k-points, light settings) to 48 s (120 k-points, spin-polarised, light settings) on 4 vCPUs (Intel Xeon), summing to 2.9 min.", "r²SCAN relaxation (12 atoms, 150 k-points, 5 steps): 15 s on 16 vCPUs (Intel Xeon).", "r²SCAN single point with band energies (12 atoms, 180 k-points, bands at 177 k-points): 31 s on 16 vCPUs (Intel Xeon).", "Together these used 25 vCPU-minutes."]}}